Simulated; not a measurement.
{"formula": "Li4Ta3NbO12", "space_group": "R3", "property": "pair of antisites", "of": {"defect": "Nb and Ta on each other's sites", "charge": 0}, "method": {"name": "r²SCAN supercell, relaxed in a fixed cell", "program": "dft", "known_error": "It wasn't checked against measurement; in seven tests a larger cell changed it by up to 0.34 eV, and may change it by more where the two atoms aren't neighbours or leave their sites."}, "notes": ["Two nearby atoms of unlike elements, from among Li, Nb and Ta, were exchanged in a supercell of 80 atoms that repeats every 10.3 Å, and all atoms were relaxed in the fixed cell.", "Only the neutral defect was calculated, though in a crystal with a gap a charged one may cost less.", "An element's sites are numbered in the order in which the structure lists them.", "The values leave out spin–orbit coupling.", "The remaining notes are on the crystal's structure and ground state.", "In a wide-gap oxide of Ti, V, Nb, Ta, Mo or W, the gap in r²SCAN is typically 0 to 15% below the measured edge of absorption, by our tests."], "structure": {"cell": {"a": 5.136, "c": 27.638}, "sites": [["Li", "3a", 0, 0, 0], ["Li", "3a", 0, 0, 0.2489], ["Li", "3a", 0, 0, 0.4987], ["Li", "3a", 0, 0, 0.7482], ["Ta", "3a", 0, 0, 0.1405], ["Ta", "3a", 0, 0, 0.3905], ["Ta", "3a", 0, 0, 0.8904], ["Nb", "3a", 0, 0, 0.6402], ["O", "9b", 0.0459, 0.7025, 0.3567], ["O", "9b", 0.0469, 0.3439, 0.1067], ["O", "9b", 0.0469, 0.3436, 0.6066], ["O", "9b", 0.0471, 0.703, 0.8567]], "relaxed_in": "r²SCAN", "starting_structure": "an ordered model of a disordered alloy, made by putting other elements into a structure from the Materials Project or the Crystallography Open Database and relaxing it with the learned potential PET-OMat"}, "values": {"energy_to_exchange_two_nearby_atoms_eV": -0.02}, "ground_state": {"method": "r²SCAN", "program": "dft", "energy_above_hull_meV_per_atom": 1, "magnetic_order": "none"}, "notes_on_the_results": {"notes": ["The cheapest pair is Nb–Ta3 (3.75 Å), whose exchange takes −0.02 eV. Since that is below zero, the crystal is lower with some atoms exchanged than in this order.", "The mean distance to the atoms that were nearest to each site goes from 2.00 to 1.99 Å with Ta on Nb's site (6 O, which end at 1.90 to 2.08 Å) and from 1.99 to 2.00 Å with Nb on Ta3's site (6 O, which end at 1.89 to 2.12 Å).", "The crystal's gap in r²SCAN is 4.15 eV, and the swap leaves no level deep in it, and no free electrons or holes.", "A learned potential (PET-OMat) gave DFT its first guesses, and found no other low minimum by pushing the atoms around this pair, leaving aside any in which it goes back. Also relaxed: Nb–Ta2 (3.76 Å), at the same energy; Nb–Ta1 (5.47 Å), at the same energy; another Nb–Ta1 (5.47 Å), at the same energy. Further pairs were relaxed only with that potential, which puts Li1–Nb (3.05 Å), Li1–Ta3 (3.03 Å), Li4–Ta2 (3.04 Å) and 13 more higher, though it can misrank them."]}, "run_times": {"this_property": ["The learned potential PET-OMat, relaxations of a supercell with an antisite pair (80 atoms, 20 defect positions): 1.9 min on 16 vCPUs (AMD EPYC).", "r²SCAN relaxation in a fixed cell, 5 runs (80 atoms, 2×2×2 k-mesh): from 22 s (5 steps) to 39 s (7 steps) on 16 vCPUs (AMD EPYC), summing to 2.5 min.", "r²SCAN single point, 12 runs (80 atoms): from 26 s (2×2×2 k-mesh, spin-polarised) to 2.2 min (25 k-points) on 16 vCPUs, summing to 9.1 min.", "r²SCAN single point (20 atoms, 100 k-points): 14 s on 4 vCPUs (Intel Xeon 6975P-C).", "Together these used 3.6 vCPU-hours.", "Its runs, timed or not, include those on the perfect crystal."]}}